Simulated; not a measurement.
{"formula": "CaYPt2", "space_group": "P4/mmm", "property": "phonon-limited electrical resistivity", "method": {"name": "Harmonic phonons and their coupling to the electrons by linear response in PBEsol, with spin–orbit coupling, and then the Boltzmann equation, whose result our own script scales to the converged plasma energy", "program": "dft", "known_error": "In our tests on 16 heavy metals it gave 0.6 to 1.3 times the measured resistivities, and typically 0.85 times."}, "notes": ["The mesh of phonons stands for a supercell 12 Å wide. The electrons' smearing of 0.4 eV, with which the phonons were calculated, can hide a weak charge-density wave. For the sums over the Fermi surface, the phonons and their coupling were interpolated onto a much denser mesh.", "The resistivity that is given without an axis is the inverse of the conductivity's mean over directions, the mean free path is a mean too, and the plasma energy a root mean square.", "In our tests on 19 superconductors, which were without spin–orbit coupling, λ in PBEsol missed the value inferred from experiment by a factor of 1.4 on average.", "It's in PBEsol since we don't run r²SCAN's linear response with spin–orbit coupling."], "caution": "Some of these results are doubtful; see the notes after them.", "values": {"resistivity_300K_microohm_cm": 8.4, "resistivity_by_axis_300K_microohm_cm": {"a": 8.3, "c": 8.5}, "resistivity_rise_300K_percent_per_K": 0.34, "resistivity_77K_microohm_cm": 1.8, "resistivity_of_8nm_wire_along_best_of_three_axes_300K_microohm_cm": 14, "current_weighted_mean_free_path_300K_nm": 15, "drude_lifetime_300K_fs": 17, "electronic_thermal_conductivity_by_wiedemann_franz_300K_W_per_m_K": 87, "plasma_energy_eV": 5.8, "plasma_energy_by_axis_eV": {"a": 5.8, "c": 5.9}, "root_mean_square_fermi_speed_1e6_m_per_s": 0.79, "states_of_both_spins_at_fermi_level_per_eV_per_atom": 0.43, "electron_phonon_coupling_lambda": 0.23, "transport_electron_phonon_coupling": 0.25, "phonon_energy_below_which_half_of_the_transport_coupling_lies_meV": 7.6, "phonon_energy_below_which_half_of_the_resistivity_at_77K_lies_meV": 7.2}, "structure": {"cell": {"a": 3.475, "c": 7.005}, "sites": [["Ca", "1a", 0, 0, 0], ["Y", "1b", 0, 0, 0.5], ["Pt", "2h", 0.5, 0.5, 0.2675]], "relaxed_in": "r²SCAN", "starting_structure": "a calculated one from the Alexandria database"}, "ground_state": {"method": "r²SCAN", "program": "dft", "energy_above_hull_meV_per_atom": 27, "magnetic_order": "none"}, "notes_on_the_results": {"notes": ["The values aren't for the structure given, but for the one to which it relaxes again in PBEsol without spin–orbit coupling, where its volume is 2.8% smaller.", "In μΩ cm, the resistivity is 1207 times the transport coupling, λ_tr, over the square of the plasma energy in eV, times 0.99 for how fully 300 K excites the phonons, and times 0.96 for the rest: the current favours the states that scatter least, and the bands change within kT of the Fermi level. The rise with temperature and the value at 77 K are by Ziman's formula, which at 77 K lay 10 to 80% above the full Boltzmann equation in our tests.", "The wire is a square one along a, the best of three directions at right angles, whose walls scatter every electron diffusely. Wires in other directions may differ: in our two tests on cubic metals, they gave up to 7% more in NiAl, and about twice as much in ReO₃.", "The mean free path isn't scaled to the converged plasma energy, and its convergence with the mesh for the Fermi surface wasn't checked. With an eighth of the points on the mesh for the Fermi surface, the resistivity comes out 2% higher, and changes by up to 3% along single directions, and the wire's differs by under 1%. The full mesh's density of states is within 3% of the converged one. The phonons' own mesh wasn't refined. At q = (0, 0, 0.5), q = (0.5, 0, 0.5) and q = (0.5, 0.5, 0.5) in the reciprocal axes of the cell that is given, where a distortion would double the primitive cell, the phonons are merely interpolated, so an instability there could be missed.", "The remaining notes are on the crystal's structure and ground state.", "The crystal lies 27 meV per atom above another structure of this formula, one built by analogy with a form of LuYPt₂, in space group Pmn2_1."]}, "run_times": {"this_property": ["PBEsol single point (4 atoms, 100 k-points): 5 s on 4 vCPUs (Intel Xeon).", "PBEsol relaxation, 2 runs (4 atoms, 5 steps): 10 s (432 k-points) and 37 s (2,560 k-points) on 4 vCPUs (Intel Xeon).", "PBEsol+SOC DFPT electron–phonon coupling with its ground state, Boltzmann resistivity and Eliashberg equations (4 atoms, 432 k-points, 16-point q-mesh, 8,192-point fine k- and q-mesh): 27 min on 60 vCPUs (Intel Xeon).", "Together these used 27 vCPU-hours."]}}